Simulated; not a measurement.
{"material": "amorphous Al₂Mg₂O₅ on Si₃Ge", "family": "amorphous insulators on silicon, germanium and other cubic channels", "design": {"channel": "Si3Ge", "host": "Mg", "guest": "Al", "share": 0.5, "nitrogen": 0}, "what": "one cell of amorphous Al₂Mg₂O₅", "formula": "Al28Mg28O70", "method": "Quenched from the melt with the learned potential PET-MAD, which also gave the vibrations, and relaxed with its cell in r²SCAN (our DFT code). The gap with vibrations is from one snapshot, so its difference from the gap at rest is noisy. A gap is at Γ. It passes over one filled level for every 20 anions, and up to as many empty ones that are spread over fewer than ten atoms. The optical permittivity is from r²SCAN in VASP.", "check_against_measurements": {"summary": "This method failed its check, against internal photoemission from one group on 12 channels and photoemission from seven groups on silicon. Between channels, a change in the insulator's conduction edge over the channel's valence edge was 0.68 eV off (root mean square), where 0.5 was allowed and predicting no change gives 0.70. A change of insulator was 0.69 eV off for electrons, against 0.64, and 0.87 for holes, against 0.92. Without silica, both were about twice as far off as predicting no change. Against internal photoemission, the conduction edges of insulators other than silica lay 0.5 eV too low on silicon, on average, and 0.5 eV too high on germanium. Barriers for holes were 0.7 eV too high on average, and Al₂O₃'s and HfO₂'s on silicon 0.9 to 2.3 eV too high. Nine of the alloy channels weren't compared, SiGe among them. The channel's gap, which the barrier for electrons subtracts, is unchecked, as are the density, the permittivity and the bonds.", "properties": {}}, "caveats": ["By our own rule, a cell is partly crystallised if its cations' strongest Bragg peak is over half a perfect crystal's. Glassy ones have 0.15 to 0.4 of it, and some lie between.", "The hybrid's gaps of these glasses can miss those of real films by about 2 eV either way. Silica's is 9.9 eV against a measured 8.9 (Afanas'ev and Stesmans, 2000)."], "quench_ps": 14.4, "partly_crystallised": false, "density_g_cm3": 2.829, "optical_permittivity_zz": 2.67, "gap_ev": {"r2scan": 4.083, "hse06": 5.125, "dielectric_dependent_pbe0": 7.093, "dielectric_dependent_pbe0_with_vibrations": 6.702}, "cations": {"Al": {"anions_around": 4.25, "median_bond_angstrom": 1.781}, "Mg": {"anions_around": 4.643, "median_bond_angstrom": 2.037}}, "largest_force_left_ev_angstrom": 0.04, "structure_from_learned_potential": {"lattice_angstrom": [[11.455, 0.0, 0.0], [0.0, 11.455, 0.0], [0.0, 0.0, 11.455]], "sites_fractional": [["Al", 0.8683, 0.1622, 0.6721], ["Mg", 0.1763, 0.0342, 0.7432], ["Mg", 0.6568, 0.1487, 0.4513], ["O", 0.1651, 0.6485, 0.7607], ["O", 0.4704, 0.3789, 0.2398], ["O", 0.4592, 0.8777, 0.5366], ["Al", 0.3063, 0.9116, 0.5722], ["O", 0.8515, 0.6892, 0.4006], ["O", 0.0807, 0.7998, 0.3588], ["O", 0.0601, 0.84, 0.8047], ["Mg", 0.5937, 0.8015, 0.9568], ["Mg", 0.5893, 0.2364, 0.6622], ["O", 0.202, 0.1632, 0.6002], ["O", 0.3377, 0.9511, 0.7326], ["Al", 0.6374, 0.5292, 0.8799], ["Mg", 0.3394, 0.1399, 0.4675], ["Al", 0.9242, 0.231, 0.3904], ["O", 0.0404, 0.6978, 0.5729], ["Mg", 0.425, 0.7063, 0.5072], ["O", 0.3971, 0.6268, 0.1287], ["Mg", 0.8504, 0.6315, 0.8052], ["Mg", 0.4122, 0.0561, 0.8737], ["O", 0.6961, 0.297, 0.1929], ["Al", 0.8982, 0.7513, 0.5386], ["O", 0.8765, 0.4802, 0.1246], ["O", 0.9425, 0.8966, 0.006], ["O", 0.1406, 0.2437, 0.0706], ["O", 0.7774, 0.465, 0.8746], ["Mg", 0.0778, 0.8398, 0.0903], ["O", 0.3556, 0.8376, 0.1763], ["O", 0.0348, 0.0703, 0.3794], ["Al", 0.9798, 0.5769, 0.0647], ["O", 0.9525, 0.0288, 0.7019], ["Mg", 0.0216, 0.0139, 0.5421], ["O", 0.6745, 0.5542, 0.549], ["Mg", 0.8002, 0.9425, 0.6589], ["O", 0.5285, 0.1875, 0.8166], ["O", 0.0919, 0.4714, 0.0503], ["O", 0.1486, 0.9263, 0.6086], ["O", 0.0855, 0.3033, 0.4061], ["O", 0.4402, 0.5312, 0.5257], ["Al", 0.9784, 0.6926, 0.3064], ["Mg", 0.8585, 0.4748, 0.2947], ["O", 0.3087, 0.7078, 0.3652], ["Mg", 0.5152, 0.9114, 0.3644], ["Mg", 0.385, 0.7752, 0.7579], ["Al", 0.2392, 0.2723, 0.7114], ["Al", 0.5614, 0.9811, 0.584], ["O", 0.8568, 0.3707, 0.4284], ["Al", 0.8288, 0.9122, 0.1057], ["Al", 0.2134, 0.3861, 0.0763], ["Mg", 0.3582, 0.0311, 0.168], ["O", 0.619, 0.3154, 0.4409], ["O", 0.3004, 0.9748, 0.4267], ["Mg", 0.2423, 0.8625, 0.3109], ["Mg", 0.6516, 0.055, 0.8363], ["O", 0.8506, 0.2515, 0.0386], ["O", 0.3412, 0.3886, 0.9956], ["Al", 0.1367, 0.4424, 0.3617], ["O", 0.1998, 0.5021, 0.4942], ["O", 0.6774, 0.6788, 0.8618], ["Al", 0.4144, 0.7084, 0.2559], ["Al", 0.8058, 0.1903, 0.1851], ["O", 0.429, 0.7657, 0.9228], ["O", 0.8912, 0.9016, 0.2481], ["O", 0.7978, 0.14, 0.3505], ["Al", 0.0273, 0.9392, 0.3055], ["Al", 0.1008, 0.7081, 0.8837], ["O", 0.8924, 0.9041, 0.5059], ["Al", 0.9618, 0.955, 0.8589], ["Al", 0.3394, 0.7472, 0.0431], ["O", 0.3581, 0.3597, 0.6827], ["O", 0.5019, 0.1221, 0.5526], ["O", 0.8979, 0.2615, 0.7823], ["Mg", 0.9038, 0.1616, 0.9156], ["Mg", 0.1246, 0.1592, 0.2491], ["O", 0.9159, 0.5133, 0.6964], ["Mg", 0.4538, 0.471, 0.0958], ["O", 0.954, 0.1928, 0.5474], ["Al", 0.6131, 0.3718, 0.2955], ["Al", 0.1882, 0.1384, 0.9672], ["O", 0.3047, 0.0526, 0.0101], ["Mg", 0.0778, 0.5285, 0.6592], ["Mg", 0.744, 0.3918, 0.0475], ["O", 0.6285, 0.9256, 0.7128], ["O", 0.6896, 0.846, 0.0931], ["Al", 0.7276, 0.4103, 0.5051], ["O", 0.031, 0.5484, 0.3321], ["Al", 0.8345, 0.3973, 0.749], ["Al", 0.5452, 0.5457, 0.6357], ["O", 0.69, 0.5024, 0.3138], ["Al", 0.3456, 0.3108, 0.2914], ["O", 0.7568, 0.0528, 0.1264], ["Al", 0.0903, 0.263, 0.5529], ["O", 0.5471, 0.4702, 0.7695], ["O", 0.5915, 0.4649, 0.0074], ["O", 0.7292, 0.1131, 0.6308], ["O", 0.5213, 0.0087, 0.2218], ["Al", 0.6153, 0.987, 0.1058], ["O", 0.3011, 0.1662, 0.2676], ["O", 0.9911, 0.7006, 0.1559], ["Mg", 0.4457, 0.3469, 0.8525], ["O", 0.3372, 0.3122, 0.4437], ["O", 0.8182, 0.7602, 0.6712], ["O", 0.1189, 0.3584, 0.6682], ["O", 0.2288, 0.4028, 0.2375], ["Mg", 0.1759, 0.6738, 0.4624], ["O", 0.9705, 0.6437, 0.9267], ["O", 0.5081, 0.6909, 0.6694], ["O", 0.0636, 0.0716, 0.9004], ["Al", 0.1319, 0.7804, 0.6703], ["O", 0.1913, 0.7486, 0.0006], ["O", 0.5571, 0.9846, 0.9624], ["Al", 0.3338, 0.4281, 0.542], ["O", 0.1371, 0.9614, 0.2001], ["Mg", 0.984, 0.3378, 0.096], ["O", 0.2759, 0.7554, 0.5976], ["O", 0.2531, 0.1838, 0.8319], ["Mg", 0.6769, 0.6445, 0.3947], ["O", 0.6495, 0.9699, 0.4532], ["Mg", 0.7988, 0.9688, 0.3775], ["Mg", 0.6537, 0.7569, 0.711], ["O", 0.7295, 0.3465, 0.647], ["O", 0.5368, 0.7359, 0.3456], ["O", 0.8156, 0.021, 0.8646], ["O", 0.9549, 0.2402, 0.2349]]}, "structure_after_r2scan": {"lattice_angstrom": [[11.524, 0.167, -0.006], [0.167, 11.409, -0.01], [-0.006, -0.01, 11.412]], "sites_fractional": [["Al", 0.8703, 0.1644, 0.6697], ["Mg", 0.174, 0.0374, 0.7425], ["Mg", 0.6585, 0.1457, 0.4511], ["O", 0.1651, 0.6435, 0.7613], ["O", 0.4717, 0.3791, 0.2422], ["O", 0.456, 0.8789, 0.5288], ["Al", 0.3032, 0.9123, 0.5725], ["O", 0.8517, 0.6945, 0.403], ["O", 0.0807, 0.7979, 0.3576], ["O", 0.0593, 0.836, 0.8065], ["Mg", 0.592, 0.8032, 0.9581], ["Mg", 0.5913, 0.2375, 0.6571], ["O", 0.2041, 0.1639, 0.6006], ["O", 0.3386, 0.9537, 0.7305], ["Al", 0.6355, 0.5333, 0.8826], ["Mg", 0.3391, 0.1392, 0.4671], ["Al", 0.9246, 0.2216, 0.3898], ["O", 0.0423, 0.6983, 0.5735], ["Mg", 0.4257, 0.7063, 0.5068], ["O", 0.3954, 0.626, 0.1291], ["Mg", 0.8492, 0.6331, 0.8085], ["Mg", 0.4103, 0.0585, 0.8695], ["O", 0.6969, 0.3001, 0.1924], ["Al", 0.8998, 0.7536, 0.5417], ["O", 0.8765, 0.4806, 0.1252], ["O", 0.9422, 0.8968, 0.005], ["O", 0.1426, 0.2412, 0.0738], ["O", 0.7751, 0.4661, 0.875], ["Mg", 0.0761, 0.8378, 0.0911], ["O", 0.3566, 0.8388, 0.1778], ["O", 0.0302, 0.0708, 0.3782], ["Al", 0.9792, 0.5754, 0.0664], ["O", 0.9557, 0.0305, 0.7041], ["Mg", 0.0214, 0.0127, 0.5425], ["O", 0.6738, 0.5584, 0.552], ["Mg", 0.8007, 0.9468, 0.6638], ["O", 0.5274, 0.1897, 0.8122], ["O", 0.0909, 0.4676, 0.0494], ["O", 0.1474, 0.9249, 0.6128], ["O", 0.0908, 0.2996, 0.4023], ["O", 0.4394, 0.5306, 0.5314], ["Al", 0.9777, 0.6913, 0.3079], ["Mg", 0.8627, 0.4655, 0.296], ["O", 0.311, 0.7094, 0.367], ["Mg", 0.5209, 0.9068, 0.3584], ["Mg", 0.3868, 0.7782, 0.7591], ["Al", 0.2369, 0.2735, 0.712], ["Al", 0.557, 0.9784, 0.5795], ["O", 0.8583, 0.3636, 0.4312], ["Al", 0.8288, 0.9118, 0.1041], ["Al", 0.2142, 0.3826, 0.0767], ["Mg", 0.361, 0.0297, 0.1649], ["O", 0.6197, 0.3136, 0.4431], ["O", 0.2884, 0.9781, 0.4297], ["Mg", 0.2416, 0.8647, 0.3118], ["Mg", 0.6491, 0.0565, 0.8348], ["O", 0.8506, 0.2518, 0.0376], ["O", 0.3425, 0.3849, 0.9965], ["Al", 0.1376, 0.4403, 0.3612], ["O", 0.2011, 0.5026, 0.4909], ["O", 0.6763, 0.6819, 0.8608], ["Al", 0.4145, 0.7066, 0.2565], ["Al", 0.806, 0.1904, 0.1834], ["O", 0.429, 0.7681, 0.9249], ["O", 0.8917, 0.9017, 0.2465], ["O", 0.7974, 0.136, 0.3482], ["Al", 0.0259, 0.9392, 0.3038], ["Al", 0.1011, 0.7032, 0.8854], ["O", 0.8934, 0.9064, 0.5086], ["Al", 0.9629, 0.9544, 0.8581], ["Al", 0.3388, 0.748, 0.0438], ["O", 0.3536, 0.3609, 0.6856], ["O", 0.5025, 0.122, 0.5494], ["O", 0.8968, 0.2633, 0.7804], ["Mg", 0.9002, 0.1613, 0.9126], ["Mg", 0.1273, 0.1588, 0.2522], ["O", 0.9126, 0.5158, 0.6964], ["Mg", 0.4528, 0.4686, 0.0955], ["O", 0.9587, 0.191, 0.5475], ["Al", 0.6137, 0.3716, 0.2982], ["Al", 0.186, 0.135, 0.9681], ["O", 0.3054, 0.0491, 0.0076], ["Mg", 0.0737, 0.5303, 0.6602], ["Mg", 0.7454, 0.396, 0.0483], ["O", 0.6267, 0.9289, 0.709], ["O", 0.6916, 0.8473, 0.0916], ["Al", 0.727, 0.4123, 0.5014], ["O", 0.0262, 0.5432, 0.3314], ["Al", 0.832, 0.4004, 0.7469], ["Al", 0.5458, 0.5483, 0.6383], ["O", 0.695, 0.4966, 0.3269], ["Al", 0.3489, 0.3099, 0.2922], ["O", 0.7558, 0.0547, 0.1224], ["Al", 0.0908, 0.2634, 0.5505], ["O", 0.5435, 0.4756, 0.7741], ["O", 0.5939, 0.4751, 0.014], ["O", 0.7338, 0.1164, 0.6259], ["O", 0.5228, 0.0087, 0.2198], ["Al", 0.617, 0.9899, 0.1033], ["O", 0.3052, 0.1655, 0.2675], ["O", 0.9913, 0.6993, 0.1569], ["Mg", 0.4427, 0.3503, 0.8472], ["O", 0.3409, 0.312, 0.4447], ["O", 0.8197, 0.7639, 0.6741], ["O", 0.1165, 0.3603, 0.6654], ["O", 0.2311, 0.4025, 0.2372], ["Mg", 0.1795, 0.6751, 0.4637], ["O", 0.9712, 0.6418, 0.9277], ["O", 0.5096, 0.696, 0.6688], ["O", 0.0623, 0.0702, 0.9032], ["Al", 0.1331, 0.7782, 0.6727], ["O", 0.1914, 0.7458, 0.0019], ["O", 0.5565, 0.9873, 0.9607], ["Al", 0.3343, 0.4287, 0.5432], ["O", 0.1347, 0.9612, 0.1991], ["Mg", 0.9844, 0.3348, 0.0937], ["O", 0.2779, 0.7548, 0.6006], ["O", 0.2473, 0.1834, 0.8325], ["Mg", 0.681, 0.646, 0.3974], ["O", 0.6499, 0.9645, 0.4515], ["Mg", 0.7993, 0.9644, 0.378], ["Mg", 0.6553, 0.7585, 0.7077], ["O", 0.7265, 0.3511, 0.6465], ["O", 0.5381, 0.7314, 0.3433], ["O", 0.8138, 0.02, 0.8594], ["O", 0.9524, 0.2396, 0.2343]]}, "run_times": ["r²SCAN and HSE06 on the channel's crystal in our DFT code (8 atoms): 120 s on 16 vCPUs (Intel Xeon).", "melt, quench and vibrations of the glass with PET-MAD, 6 runs (126 atoms): 1,269 to 2,663 s each on 4 vCPUs (AMD EPYC, Intel Xeon).", "r²SCAN relaxation of the glass in our DFT code, 6 runs (126 atoms): 90 to 244 s each on 16 vCPUs (AMD EPYC, Intel Xeon).", "levels of the glass in our DFT code, once with HSE06 and twice with dielectric-dependent PBE0, 6 runs (126 atoms): 185 to 324 s each on 16 vCPUs (AMD EPYC).", "melt and quench of the insulator on the channel with PET-MAD, 10 runs (248 atoms): 538 to 3,860 s each on 16 vCPUs (AMD EPYC, Intel Xeon).", "r²SCAN relaxation of the stack in our DFT code, 10 runs (248 atoms): 122 to 525 s each on 16 vCPUs (AMD EPYC, Intel Xeon)."]}